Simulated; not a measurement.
{"formula": "Ti2Co2BiSb", "space_group": "Pm", "property": "orbital make-up of the electronic states", "method": {"name": "r²SCAN, with Löwdin's projections of the states", "program": "our DFT code", "known_error": "In our tests on 61 crystals, our DFT code and VASP agreed within 0.05 eV on a centre and 1 point on a share nine times in ten, but another choice of orbitals often changes a share by 10 to 60% of itself, and typically moves a centre by 0.1 eV, or by 0.3 for an early metal's d and 0.7 for a metal's p."}, "notes": ["Our DFT code projects the states on free atoms' orbitals, made orthogonal by Löwdin's method, and our own script averages over energy, so counts and shares are approximate.", "A shell's centre is the mean energy of the middle 80% of its filled states, over all its element's atoms, and its marks are the means around their 10% and 90% points. Its count includes its share of the bonds, so a formally empty shell has one too.", "Energies are from the valence-band top, and states are counted down to −12 eV, or −17 for Ti 3d, Bi 6s, Bi 6p, Sb 5s and Sb 5p. A shell may have gaps between its marks, so its centre is a mean and needn't be a level. Weight in a distant band can pull a mark far out, and the centre too.", "The shares of the highest filled and the lowest empty state are means over any states that are degenerate with them. Those within 0.3 eV can differ, since a flatter band nearby can outweigh that state.", "The rest of the states lies in shells that aren't named, such as most elements' outer s, or in no orbital, as between the atoms. Most metals' empty p shells aren't projected on, so their neighbours' counts and shares take in part of that weight.", "These states are calculated without spin–orbit coupling, which would split Bi 6p and Sb 5p.", "The remaining notes are on the crystal's structure and ground state.", "r²SCAN puts the magnetic metals Cr, Fe and Co too low in energy beside many of their compounds, so one that has been made can seem unstable, most of all where that element is among its competing phases."], "caution": "The crystal's structure or ground state is in some doubt; see the notes after the results.", "structure": {"cell": {"a": 10.252, "b": 4.182, "c": 10.267, "beta": 109.5}, "sites": [["Ti", "1a", 0, 0, 0], ["Ti", "1a", 0.2448, 0, 0.7509], ["Ti", "1a", 0.4966, 0, 0.5038], ["Ti", "1a", 0.7462, 0, 0.2584], ["Ti", "1b", 0.1218, 0.5, 0.3845], ["Ti", "1b", 0.3713, 0.5, 0.1278], ["Ti", "1b", 0.6197, 0.5, 0.8759], ["Ti", "1b", 0.8744, 0.5, 0.6261], ["Co", "1a", 0.0015, 0, 0.752], ["Co", "1a", 0.2444, 0, 0.5075], ["Co", "1a", 0.5018, 0, 0.2585], ["Co", "1a", 0.7463, 0, 0.0022], ["Co", "1b", 0.1236, 0.5, 0.1221], ["Co", "1b", 0.3678, 0.5, 0.8736], ["Co", "1b", 0.6161, 0.5, 0.6236], ["Co", "1b", 0.8725, 0.5, 0.3853], ["Bi", "1a", 0.2466, 0, 0.2548], ["Bi", "1a", 0.4962, 0, 0.0034], ["Bi", "1a", 0.7476, 0, 0.7519], ["Bi", "1b", 0.873, 0.5, 0.1297], ["Sb", "1a", 0.9965, 0, 0.504], ["Sb", "1b", 0.1225, 0.5, 0.876], ["Sb", "1b", 0.371, 0.5, 0.6283], ["Sb", "1b", 0.6213, 0.5, 0.3796]], "relaxed_in": "r²SCAN", "starting_structure": "a calculated one from the Open Quantum Materials Database"}, "values": {"filled_shells": {"Ti 3d": {"electrons_per_atom": 2.9, "centre_eV": -1.48, "lower_mark_eV": -4.3, "upper_mark_eV": -0.3}, "Co 3d": {"electrons_per_atom": 8.1, "centre_eV": -1.36, "lower_mark_eV": -3.0, "upper_mark_eV": -0.5}, "Bi 6s": {"electrons_per_atom": 1.6, "centre_eV": -11.47, "lower_mark_eV": -12.1, "upper_mark_eV": -8.8}, "Bi 6p": {"electrons_per_atom": 3.7, "centre_eV": -3.32, "lower_mark_eV": -5.2, "upper_mark_eV": -0.9}, "Sb 5s": {"electrons_per_atom": 1.5, "centre_eV": -10.01, "lower_mark_eV": -10.6, "upper_mark_eV": -7.3}, "Sb 5p": {"electrons_per_atom": 3.8, "centre_eV": -3.52, "lower_mark_eV": -5.2, "upper_mark_eV": -1.1}}, "shares_within_0.3_eV_of_the_valence_band_top_percent": {"Ti 3d": 49, "Co 3d": 33, "Bi 6p": 7, "Sb 5p": 4, "the rest": 7}, "shares_within_0.3_eV_of_the_conduction_band_bottom_percent": {"Ti 3d": 47, "Co 3d": 42, "Bi 6p": 5, "Sb 5p": 4, "the rest": 2}, "shares_of_the_highest_filled_state_percent": {"Ti 3d": 84, "Bi 6p": 5, "Co 3d": 2, "Sb 5p": 1, "the rest": 8}, "shares_of_the_lowest_empty_state_percent": {"Co 3d": 51, "Ti 3d": 39, "Bi 6p": 5, "Sb 5p": 4, "the rest": 1}}, "ground_state": {"method": "r²SCAN", "program": "our DFT code", "energy_above_hull_meV_per_atom": 2, "magnetic_order": "none"}, "notes_on_the_results": {"notes": ["The remaining notes are on the crystal's structure and ground state.", "Without spin–orbit coupling, a narrow gap in r²SCAN of a compound of Sb, Te, Hg or Tl can be too wide as well as too narrow."]}, "run_times": {"this_property": ["Our DFT code, r²SCAN single point with density of states (24 atoms, 54 k-points, 468-point k-mesh for the density of states): 3.2 min on 16 vCPUs (AMD EPYC)."]}}